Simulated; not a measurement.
{"material": "5 layers of WSe₂, stacked as AbA BaB AcA CaC AcA", "series": ["5 layers of WSe₂: the stacking changes"], "method": "Plane-wave PAW DFT in VASP, with static nuclei and a dipole correction, for a free-standing stack. It's relaxed in r²SCAN+rVV10 at 380 eV and 12×12 k-points, and again in each of rev-vdW-DF2, optB86b-vdW and LDA, on that method's own lattice. The lattice is the lone layer's. HSE06-D3(BJ) gives single points on the r²SCAN+rVV10 structures, at 350 eV and 6×6 k-points. Levels are generalised Kohn–Sham ones, on the mesh and the lines of symmetry, or for HSE06 on its mesh and at the main method's edges and valleys. Spin–orbit coupling is left out unless it's named, and starts with spin were tried in r²SCAN+rVV10. Each layer's type of structure is assumed, and it may never have been made in that form. The stacking is chosen, and keeps its threefold symmetry. It needn't be the lowest. The FFT grids are set by hand, so that compared runs share them, and VASP warns wherever one is under its accurate size.", "definitions": "A stacking's letters are its planes' sites from the bottom, with capitals for the anions and a space between layers. Two layers are parallel if the sites run the same way from the first plane of each to its second. The binding energy is against the layers alone on the same lattice, per area of one interface, and a spacing is between the facing planes of atoms. The potential's step is the electrostatic potential in the vacuum above less that below, and so is positive where the dipole points up. An electron's vacuum level is that much higher below than above. The polarisation is the dipole per area, which is ε₀ times the step. The moved electrons are those that cross the middle of a gap as the layers are put together.", "known_errors": ["Against measurements, r²SCAN+rVV10's mean absolute error, as a share of their mean, is 16% for the steps of BN's and four dichalcogenides' parallel stacks of 2 to 6 layers (chiefly Wang et al., arXiv:2108.07659, and Cao et al., arXiv:2407.20303; 14 values, mostly too low; 18% in changes between like cases, with 13 of 16 the right way; mark met); 0.3% for hexagonal layers' lattice constants, against their bulk crystals' (11 values, mostly too high; 2.2% in changes between like cases, with 53 of 53 the right way; mark met); 1.6% for the distances between layers' middles, against their bulk crystals' (13 values, mostly too high; 3.4% in changes between like cases, with 67 of 67 the right way; mark met). The marks are our own, and were set beforehand.", "r²SCAN+rVV10's steps are 10% off measured ones in bilayers and 20% in thicker stacks, for BN and dichalcogenides. It puts MoS₂'s above those of WS₂, MoSe₂ and WSe₂, where the one study of all four puts it lowest.", "The LDA has no long-range dispersion. Its binding energies in an early sample of bilayers differ from r²SCAN+rVV10's by 34% (144 cases, mostly below, and 50% at worst).", "Band edges and gaps weren't checked against measurements. These methods' gaps, HSE06's included, are usually under a free layer's quasiparticle gap."], "layers": [{"layer": "WSe₂", "structure": "trigonal prismatic (H)", "r²SCAN+rVV10": {"own_lattice_constant_A": 3.303, "strain_percent": 0.0, "size_of_its_own_step_V": 0.0}}], "each_layer_against_the_one_below": ["antiparallel", "parallel", "antiparallel", "antiparallel"], "lattice_constant_A": {"r²SCAN+rVV10": 3.303, "rev-vdW-DF2": 3.299, "optB86b-vdW": 3.297, "LDA": 3.252}, "binding_energy_meV_per_A2": {"r²SCAN+rVV10": 22.37, "LDA": 13.18}, "spacings_from_the_bottom_A": {"r²SCAN+rVV10": [3.268, 3.275, 3.261, 3.268], "rev-vdW-DF2": [3.178, 3.187, 3.178, 3.178], "optB86b-vdW": [3.188, 3.199, 3.189, 3.189], "LDA": [3.067, 3.091, 3.073, 3.067]}, "potential's_step_mV": {"r²SCAN+rVV10": -48.5, "rev-vdW-DF2": -53.3, "optB86b-vdW": -50.7, "LDA": -65.2, "HSE06-D3(BJ)": -45.7}, "methods_agree_on_its_sign": "yes", "polarisation_pC_per_m": {"r²SCAN+rVV10": -0.429, "rev-vdW-DF2": -0.472, "optB86b-vdW": -0.449, "LDA": -0.577, "HSE06-D3(BJ)": -0.405}, "rise_of_the_mean_potential_at_the_atoms_from_each_layer_to_the_next_mV": {"r²SCAN+rVV10": [6.7, -47.1, -1.0, -7.2], "rev-vdW-DF2": [9.2, -51.6, -1.1, -9.8], "rev-vdW-DF2 with spin–orbit coupling": [8.8, -50.9, -1.4, -9.3], "optB86b-vdW": [8.2, -49.1, -1.0, -8.9], "LDA": [12.1, -63.0, -1.1, -13.2], "HSE06": [7.1, -44.4, -0.8, -7.5]}, "electrons_moved_up_across_each_gap_1e12_per_cm2": {"r²SCAN+rVV10": [-0.11, 1.44, -0.02, 0.1]}, "gap_eV": {"r²SCAN+rVV10": 1.223, "rev-vdW-DF2": 1.033, "rev-vdW-DF2 with spin–orbit coupling": 0.922, "optB86b-vdW": 1.058, "LDA": 0.942, "HSE06": 1.616}, "valence_and_conduction_edges_against_the_vacuum_above_eV": {"r²SCAN+rVV10": [-5.081, -3.858], "rev-vdW-DF2": [-5.104, -4.072], "rev-vdW-DF2 with spin–orbit coupling": [-5.049, -4.127], "optB86b-vdW": [-5.066, -4.008], "LDA": [-5.083, -4.141], "HSE06": [-5.255, -3.639]}, "their_places": {"r²SCAN+rVV10": ["Γ, with 3%, 18%, 39%, 33% and 8% on the layers from the bottom", "0.53 of the way from Γ to K, with 15%, 31%, 27%, 20% and 7% on the layers from the bottom"], "rev-vdW-DF2 with spin–orbit coupling": ["Γ, with 2%, 17%, 39%, 34% and 8% on the layers from the bottom", "0.56 of the way from Γ to K, with 10%, 44%, 32%, 10% and 4% on the layers from the bottom"], "HSE06": ["Γ, with 3%, 18%, 39%, 32% and 7% on the layers from the bottom", "0.53 of the way from Γ to K, with 14%, 30%, 28%, 21% and 7% on the layers from the bottom"]}, "r²SCAN+rVV10_structure": {"cell_A": [[2.8606, -1.6516, 0.0], [2.8606, 1.6516, 0.0], [0.0, 0.0, 44.0]], "fractional_positions": {"Se": "0.0000 0.0000 0.1619; 0.0000 0.0000 0.2377; 0.3333 0.3333 0.3120; 0.3333 0.3333 0.3878; 0.0000 0.0000 0.4622; 0.0000 0.0000 0.5380; 0.6667 0.6667 0.6121; 0.6667 0.6667 0.6880; 0.0000 0.0000 0.7622; 0.0000 0.0000 0.8380", "W": "0.3333 0.3333 0.1998; 0.0000 0.0000 0.3499; 0.6667 0.6667 0.5001; 0.0000 0.0000 0.6500; 0.6667 0.6667 0.8002"}}, "run_times": ["r²SCAN+rVV10 relaxation in VASP, 3 runs (3 atoms): 64 to 112 s each on 8 vCPUs (AMD EPYC).", "r²SCAN+rVV10 relaxation in VASP (15 atoms): 844 s on 16 vCPUs (AMD EPYC).", "r²SCAN+rVV10 single point and bands in VASP (15 atoms): 572 s on 32 vCPUs (AMD EPYC).", "rev-vdW-DF2 relaxation in VASP, 2 runs (3 atoms): 71 to 74 s each on 8 vCPUs (AMD EPYC).", "rev-vdW-DF2 relaxation in VASP (15 atoms): 912 s on 16 vCPUs (AMD EPYC).", "rev-vdW-DF2 single point and bands in VASP (15 atoms): 524 s on 16 vCPUs (AMD EPYC).", "rev-vdW-DF2 single point and bands with spin–orbit coupling in VASP (15 atoms): 959 s on 32 vCPUs (AMD EPYC).", "optB86b-vdW relaxation in VASP, 2 runs (3 atoms): 71 to 81 s each on 8 vCPUs (AMD EPYC, Intel Xeon).", "optB86b-vdW relaxation in VASP (15 atoms): 253 s on 16 vCPUs (AMD EPYC).", "optB86b-vdW single point and bands in VASP (15 atoms): 223 s on 16 vCPUs (Intel Xeon).", "LDA relaxation in VASP, 2 runs (3 atoms): 26 to 29 s each on 8 vCPUs (AMD EPYC).", "LDA relaxation in VASP (15 atoms): 420 s on 16 vCPUs (AMD EPYC).", "LDA single point and bands in VASP (15 atoms): 239 s on 16 vCPUs (AMD EPYC).", "r²SCAN+rVV10 single points with spin in VASP (15 atoms): 904 s on 16 vCPUs (AMD EPYC).", "r²SCAN+rVV10 single points of the layers, together and alone, in VASP (15 atoms): 504 s on 16 vCPUs (AMD EPYC).", "HSE06-D3(BJ) single point in VASP (15 atoms): 1,062 s on 32 vCPUs (AMD EPYC)."]}